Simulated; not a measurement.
{"formula": "EuAl2Si2O8", "space_group": "P-3c1", "property": "band gap", "method": {"name": "HSE06, without phonons or spin–orbit coupling", "program": "our DFT code", "known_error": "In our tests on three rock-salt chalcogenides of divalent europium, HSE06's gap was 1 to 1.5 eV narrower than the measured one, and we have no test on its other compounds."}, "notes": ["The least direct gap is taken within one spin.", "With divalent europium this gap depends on the code: VASP's is usually about 0.3 eV narrower than our DFT code's.", "HSE06 with spin–orbit coupling isn't set up here for magnets.", "The remaining notes are on the crystal's structure and ground state.", "r²SCAN can make the volume of a compound of divalent Eu 5% too small.", "r²SCAN puts europium's filled 4f states too high, so the real gap may be much wider than r²SCAN's.", "r²SCAN can choose the wrong magnetic order, or give one to a crystal that really has none."], "caution": "The crystal's structure or ground state is in some doubt; see the notes after the results.", "values": {"band_gap_eV": 2.97, "gap_type": "indirect, but nearly direct", "valence_top_at": "M", "conduction_bottom_at": "Γ", "least_direct_gap_eV": 2.99, "least_direct_gap_at": "Γ", "band_gap_with_spin_orbit_eV": null}, "structure": {"cell": {"a": 5.198, "c": 15.201}, "sites": [["Eu", "2b", 0, 0, 0], ["Al", "4d", "1/3", "2/3", 0.1444], ["Si", "4d", "1/3", "2/3", 0.3607], ["O", "4d", "1/3", "2/3", 0.2564], ["O", "12g", 0.0124, 0.4105, 0.3995]], "relaxed_in": "r²SCAN", "starting_structure": "a guess, made by putting other elements into another crystal's structure, and relaxing or resizing it with learned potentials"}, "ground_state": {"method": "r²SCAN", "program": "our DFT code", "energy_above_hull_meV_per_atom": 0, "band_gap_eV": 0.67, "magnetic_order": "ferromagnetic", "kind_of_order_is_decided_in_this_method": false}, "notes_on_the_results": {"notes": ["Both edges belong to the majority spin.", "The remaining notes are on the crystal's structure and ground state.", "The magnetic order is undecided, since the lowest states are too close to rank with confidence.", "The gap depends on the order: in r²SCAN and on the same k-points, another state, with opposed spins and no net moment, has a gap that is 0.07 eV wider."]}, "run_times": {"this_property": ["Our DFT code, HSE06 single point with band energies (26 atoms, 36 k-points, bands at 3 k-points, spin-polarised): 1.7 min on 16 vCPUs (Intel Xeon)."]}}